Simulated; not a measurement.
{"formula": "C9H7NO4Zn", "space_group": "C2/c", "property": "point defect", "of": {"defect": "H vacancy", "site": ["H", "8f", 0.2265, 0.165, 0.118]}, "method": {"name": "r²SCAN+rVV10 supercell at one k-point, searched from several starting structures in PBEsol, corrected for its size, and set against HSE06's band edges", "program": "VASP 6.6.1, with our DFT code for the band edges and the permittivity, and pydefect 0.10.1 for the correction"}, "notes": ["The remaining notes are on the crystal's structure and ground state.", "The gap in r²SCAN+rVV10 is typically 20 to 30% too narrow, by our tests."], "caution": "Some of these results are doubtful; see the notes after them.", "values": {"host_band_gap_eV": 4.69, "stable_charges": [1, 0, -1], "transition_levels": [{"charges": "+1/0", "above_valence_band_eV": 2.35, "below_conduction_band_eV": 2.34}, {"charges": "0/-1", "above_valence_band_eV": 3.19, "below_conduction_band_eV": 1.5}], "formation_energy_with_fermi_level_at_valence_band_top_eV": {"+1": -1.04, "0": 1.3, "-1": 4.49}, "formation_energy_with_fermi_level_in_mid_gap_eV": 1.3, "growth_for_these_energies": {"chemical_potentials_from_elements_at_0_K_eV": {"H": -0.38}, "in_equilibrium_with": ["the phases into which the crystal would decompose, in its place", "elemental C", "solid H₂O from the Materials Project", "solid ZnO from the Materials Project", "solid (NH₄)₂CO₃·H₂O from OQMD", "solid Zn₇(CO₃)₂(OH)₁₀ from the Materials Project"]}, "opposite_growth": {"chemical_potentials_from_elements_at_0_K_eV": {"H": -0.33}, "in_equilibrium_with": ["the phases into which the crystal would decompose, in its place", "elemental C", "solid H₂O from the Materials Project", "solid (NH₄)₂CO₃·H₂O from OQMD", "solid NH₃·H₂O"], "adds_to_formation_energy_eV": 0.05}, "unpaired_electrons": {"+1": 0, "0": 1, "-1": 0}, "capture_of_a_carrier": {"charge_before": 0, "captures": "hole", "zero_phonon_line_eV": 2.35, "relaxation_energy_eV": 1.93, "mean_phonon_energy_meV": 28, "huang_rhys_factor": 69.5, "classical_barrier_to_nonradiative_capture_eV": 0.02, "emission_peak_if_radiative_eV": null, "emission_width_at_300_K_eV": null}}, "structure": {"cell": {"a": 8.498, "b": 13.953, "c": 7.169, "beta": 112.53}, "sites": [["N", "4e", 0, 0.2316, 0.25], ["H", "4e", 0, 0.5061, 0.25], ["H", "8f", 0.1311, 0.2361, 0.8008], ["H", "8f", 0.1512, 0.3185, 0.6243], ["H", "8f", 0.2265, 0.165, 0.118], ["Zn", "4e", 0, 0.0846, 0.25], ["C", "4e", 0, 0.4284, 0.25], ["C", "8f", 0.1385, 0.2787, 0.2503], ["C", "8f", 0.1448, 0.3789, 0.2606], ["C", "8f", 0.1943, 0.0663, 0.7025], ["C", "8f", 0.2208, 0.2805, 0.7653], ["O", "8f", 0.0584, 0.097, 0.5719], ["O", "8f", 0.2093, 0.01, 0.304]], "relaxed_in": "r²SCAN+rVV10", "starting_structure": "a measured one from the Crystallography Open Database"}, "ground_state": {"method": "r²SCAN+rVV10", "program": "our DFT code", "energy_above_hull_meV_per_atom": 161, "magnetic_order": "none"}, "notes_on_the_results": {"notes": ["Charges from +3 to −1 were calculated, in a supercell of 88 atoms whose images lie 8.5 Å apart. There, at one mean-value k-point, away from Γ, VASP relaxed ten defect structures with PBEsol, and then, with r²SCAN+rVV10, the best at each charge that the defect held. A relaxation stops, often at its first step in the second functional, once it is predicted to gain under 4 meV more in the first or 8 meV in the second, and that gain is counted. One that runs out of steps may have up to 50 meV left. The size correction (after Kumagai and Oba) uses a static permittivity of 4.2 to 5.0 by axis. Of three sites it is on the one that is lowest at a charge of +1, by 1.78 and 3.10 eV in PBEsol. Its other charges were started only there, and on another site its levels may differ. Of the four sites that H has, only three were calculated.", "Aligned by the mean electrostatic potential, HSE06's valence-band top lies 0.64 eV below r²SCAN+rVV10's, and its conduction-band bottom 0.42 eV above r²SCAN+rVV10's, whose gap is 3.63 eV with the supercell's settings. Unless it is said below, a deep level stays put while those edges move, so its depth changes by that edge's shift.", "At a charge of +1, one O atom nearby moves 1.3 Å towards the site, and then has 2 C at 1.35 to 1.46 Å. At a charge of 0, with one unpaired electron and 34% of the atoms' spin on one C, one H atom nearby moves 1.0 Å, to lie between two empty sites, and then has 1 C at 1.08 Å. At a charge of −1, one H atom nearby moves 1.0 Å, to lie between two empty sites, and then has 1 C at 1.08 Å.", "By these energies the crystal can't form from H₂, N₂ and O₂ at 1000 K and 1 bar (−0.71 eV for H, −1.03 eV for N and −1.10 eV for O), so, of the growths that its competing phases allow, the one that needs the least of those gases is taken, whether or not it is the best. These energies put the crystal 161 meV per atom above its competing phases of other formulas, so it is taken as level with them, which narrows the chemical potentials' range or fixes them.", "At a charge of 0 the defect can capture a hole from the valence-band top, which frees 2.35 eV. The atoms then move, by 7.6 amu^½ Å in mass-weighted distance, and give 1.93 eV to phonons, so the emission peaks at 0.42 eV. Of that relaxation, 0.16 eV is the correction for the cell's size, mostly for the ions' polarisation beyond it. The motion and its forces are only those within the cell. By the forces that set off that motion, the phonons' mean energy is 28 meV, and so the Huang–Rhys factor is 69. That makes the band 0.55 eV wide at half its height in the cold, and 0.78 eV at 300 K. The two states' parabolas cross 0.02 eV up, which is the classical barrier to capture without light. Any error in HSE06's gap passes into these energies. Stiff modes rule the phonons' mean energy, so the Huang–Rhys factor is a lower bound. By these energies so much of what the capture frees goes to phonons that it would hardly give light, so its peak and width are only for information. The hole is taken from its band's edge, though by this method it first traps itself in this crystal, by 0.59 eV, which would lower the zero-phonon line by as much. In our tests in GaN, this method's emission peaks were 0.15 to 0.9 eV too low.", "With the Fermi level less than 1.04 eV above the valence-band top, or less than 0.20 eV below the conduction-band bottom, its energy is below zero, so it would form until it had pushed the Fermi level back. No growth is in equilibrium with so unstable a crystal. Its own atoms' chemical potentials are on average 0.16 eV higher than those that are used, and one element's may be many times that, which would shift the formation energies, but not the levels.", "Only the nearest neighbours are listed, so longer bonds may be left out. HSE06 often makes so wide a gap too narrow, by a few tenths of an eV or, in the widest, by over 2 eV, so levels may lie further from one edge or both than is given, and one just inside the true gap may be missed. The edges' error also passes into the formation energies of charged states, and of those with a shallow or localised carrier."], "on_the_method": {"known_error": "This sort of defect wasn't checked systematically, but donors' levels deeper than 0.1 eV were 0.4 eV from measured ones on average, and anion vacancies' 0.6 eV; formation energies were 0.5 eV off for Schottky and Frenkel pairs, nearly all in halides, and a like calculation of neutral oxygen vacancies was 0.8 eV off."}}, "run_times": {"this_property": ["Our DFT code, r²SCAN single point (44 atoms, 24 k-points): 13 s on 4 vCPUs (AMD EPYC).", "Our DFT code, r²SCAN single point (44 atoms, 120 k-points): 17 s on 16 vCPUs (AMD EPYC).", "Our DFT code, r²SCAN single point with band energies, 2 runs (44 atoms, 24 k-points): 9 s (bands at 38 k-points) and 17 s (bands at 81 k-points) on 16 vCPUs (AMD EPYC).", "Our DFT code, HSE06 single point with band energies (44 atoms, 20 k-points, bands at 2 k-points): 2.2 min on 16 vCPUs (AMD EPYC).", "Our DFT code, r²SCAN single point with band energies (44 atoms, 60 k-points, bands at 4 k-points): 12 s on 16 vCPUs (AMD EPYC).", "Our DFT code, r²SCAN DFPT Γ-point phonons, permittivity and Born charges with their ground state (44 atoms, 24 k-points, further k-points of its own for the field's response): 76 s on 16 vCPUs (AMD EPYC).", "pydefect, finite-size charge corrections, 11 runs: 2 to 3 s each on 4 vCPUs (AMD EPYC), summing to 24 s.", "Its runs, timed or not, include those on the perfect crystal, and any on an element, but not those behind its hull of competing phases."]}}